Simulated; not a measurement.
{"series": "Exchange of hydroxide, oxide or water for HF, to give M(VI) with 1 × fluoride, at a net charge of 0", "what_changes": "the element M", "about": "These values are gathered from the members' own records, and the series may have further members that aren't given here. A pair of members is compared in the methods that have both. The methods disagree on it if two put it in opposite orders, each by more than any stated margin, and it's otherwise too close to tell if one is within that margin. Signs are counted likewise. A percentage is null where the mean size is within the margin. Agreement between methods doesn't show that they're right.", "quantities": [{"quantity": "log₁₀ K of exchange, with no outer waters", "methods_and_checks": ["Single points in def2-TZVPD and SMD water, with any CCSD(T) in a local approximation (DLPNO) and near its basis limit, on B3LYP-D4's structures and vibrations of the lowest forms that a learned potential proposed, at 25 °C. Each species' form was chosen by ωB97M-V, allowing for outer waters, and so needn't be its lowest without them, or in another method. We found too few measured constants of this sort to check it. As a rough guide, this is the check of our binding constants. Against 553 binding constants that were measured, or follow from measured constants, ωB97M-V's values with no outer waters were 9.3 powers of ten off on average (185% of their mean size), with a mean error of +9.3.", {"for": ["Cr", "Mo", "W"], "about": "The local approximation can err more for a metal's oxo ions than for other species. On seven such reactions it was within 0.04 eV of canonical CCSD(T) for four, and off by 1.0, 2.2 and 2.3 powers of ten for the rest, the last being for HMnO₄'s pKa with no outer waters, which it puts at −2.0 against the canonical −4.3 (about 50% off)."}], "members": [{"member": "Cr", "note": "[CrO₂(OH)₂] + HF ⇌ [CrO₂F(OH)] + H₂O. Its record lists a doubt.", "ωB97M-V": 1.5, "PBE0-D3(BJ)": 1.0, "r²SCAN-D4": 1.6, "LC-ωPBE-D3(BJ)": 2.1, "CCSD(T)": 1.0}, {"member": "Mo", "note": "[MoO₂(OH)₂(H₂O)] + HF ⇌ [MoO₂F(OH)(H₂O)₂].", "ωB97M-V": 5.6, "PBE0-D3(BJ)": 4.4, "r²SCAN-D4": 6.4, "LC-ωPBE-D3(BJ)": 5.6, "CCSD(T)": 5.7}, {"member": "Ru", "note": "[RuO(OH)₄] + HF ⇌ [RuO₂F(OH)(H₂O)] + H₂O. Its record lists a doubt.", "ωB97M-V": -1.4, "PBE0-D3(BJ)": -1.2, "r²SCAN-D4": -1.6, "LC-ωPBE-D3(BJ)": 0.7}, {"member": "W", "note": "[WO₂(OH)₂(H₂O)₂] + HF ⇌ [WO₂F(OH)(H₂O)₂] + H₂O.", "ωB97M-V": 7.1, "PBE0-D3(BJ)": 6.7, "r²SCAN-D4": 7.5, "LC-ωPBE-D3(BJ)": 7.4, "CCSD(T)": 6.7}], "agreement": {"margin": 0.5, "all methods": {"on_each_member's_sign": {"agree": 3, "disagree": 1}, "on_each_pair's_order": {"agree": 6, "disagree": 0}}, "PBE0-D3(BJ) against ωB97M-V": {"on_each_member's_sign": {"agree": 4, "disagree": 0}, "on_each_pair's_order": {"agree": 6, "disagree": 0}, "mean_difference": -0.475, "mean_absolute_difference_as_percent_of_the_mean_size": 14.7, "mean_absolute_difference_in_changes_between_members_as_percent_of_their_mean_size": 14.5}, "r²SCAN-D4 against ωB97M-V": {"on_each_member's_sign": {"agree": 4, "disagree": 0}, "on_each_pair's_order": {"agree": 6, "disagree": 0}, "mean_difference": 0.275, "mean_absolute_difference_as_percent_of_the_mean_size": 9.6, "mean_absolute_difference_in_changes_between_members_as_percent_of_their_mean_size": 11.1}, "LC-ωPBE-D3(BJ) against ωB97M-V": {"on_each_member's_sign": {"agree": 3, "disagree": 1}, "on_each_pair's_order": {"agree": 6, "disagree": 0}, "mean_difference": 0.75, "mean_absolute_difference_as_percent_of_the_mean_size": 19.2, "mean_absolute_difference_in_changes_between_members_as_percent_of_their_mean_size": 22.3}, "CCSD(T) against ωB97M-V": {"on_each_member's_sign": {"agree": 3, "disagree": 0}, "on_each_pair's_order": {"agree": 3, "disagree": 0}, "mean_difference": -0.267, "mean_absolute_difference_as_percent_of_the_mean_size": 7.0, "mean_absolute_difference_in_changes_between_members_as_percent_of_their_mean_size": 10.7}}}, {"quantity": "the product's shortest bond from the centre to that ligand, in Å", "methods_and_checks": ["B3LYP-D4 in C-PCM water, with no outer waters. Each species' form was chosen by ωB97M-V, allowing for outer waters, and so needn't be its lowest without them, or in another method."], "members": [{"member": "Cr", "note": "In [CrO₂F(OH)].", "B3LYP-D4": 1.74}, {"member": "Mo", "note": "In [MoO₂F(OH)(H₂O)₂].", "B3LYP-D4": 1.928}, {"member": "Ru", "note": "In [RuO₂F(OH)(H₂O)].", "B3LYP-D4": 1.933}, {"member": "W", "note": "In [WO₂F(OH)(H₂O)₂].", "B3LYP-D4": 1.933}]}, {"quantity": "log₁₀ K of exchange, with 12 outer waters", "methods_and_checks": ["Single points in def2-TZVPD and SMD water, with any CCSD(T) in a local approximation (DLPNO) and near its basis limit, on B3LYP-D4's structures and vibrations of the lowest forms that a learned potential proposed, at 25 °C. Any CCSD(T) has ωB97M-V's outer waters. All methods share their arrangements, which scatter by about 6 kJ/mol a solute, so small differences between members may be chance. We found too few measured constants of this sort to check it. As a rough guide, this is the check of our binding constants. Against 553 binding constants that were measured, or follow from measured constants, ωB97M-V's values with 12 outer waters were 2.5 powers of ten off on average (50% of their mean size), with a mean error of +1.8.", {"for": ["Mo", "W"], "about": "The local approximation can err more for a metal's oxo ions than for other species. On seven such reactions it was within 0.04 eV of canonical CCSD(T) for four, and off by 1.0, 2.2 and 2.3 powers of ten for the rest, the last being for HMnO₄'s pKa with no outer waters, which it puts at −2.0 against the canonical −4.3 (about 50% off)."}], "members": [{"member": "Mo", "note": "[MoO₂(OH)₂(H₂O)] + HF ⇌ [MoO₂F(OH)(H₂O)₂].", "ωB97M-V": 5.9, "PBE0-D3(BJ)": 2.8, "r²SCAN-D4": 4.2, "CCSD(T)": 6.1}, {"member": "Ru", "note": "[RuO(OH)₄] + HF ⇌ [RuO₂F(OH)(H₂O)] + H₂O. Its record lists a doubt.", "ωB97M-V": -0.1, "PBE0-D3(BJ)": 1.6, "r²SCAN-D4": -0.3}, {"member": "W", "note": "[WO₂(OH)₂(H₂O)₂] + HF ⇌ [WO₂F(OH)(H₂O)₂] + H₂O.", "ωB97M-V": 3.1, "PBE0-D3(BJ)": 2.3, "r²SCAN-D4": 1.7, "CCSD(T)": 2.7}], "agreement": {"margin": 0.5, "all methods": {"on_each_member's_sign": {"agree": 2, "disagree": 0, "too_close_to_tell": 1}, "on_each_pair's_order": {"agree": 2, "disagree": 0, "too_close_to_tell": 1}}, "PBE0-D3(BJ) against ωB97M-V": {"on_each_member's_sign": {"agree": 2, "disagree": 0, "too_close_to_tell": 1}, "on_each_pair's_order": {"agree": 2, "disagree": 0, "too_close_to_tell": 1}, "mean_difference": -0.733, "mean_absolute_difference_as_percent_of_the_mean_size": 61.5, "mean_absolute_difference_in_changes_between_members_as_percent_of_their_mean_size": 80.0}, "r²SCAN-D4 against ωB97M-V": {"on_each_member's_sign": {"agree": 2, "disagree": 0, "too_close_to_tell": 1}, "on_each_pair's_order": {"agree": 3, "disagree": 0}, "mean_difference": -1.1, "mean_absolute_difference_as_percent_of_the_mean_size": 36.3, "mean_absolute_difference_in_changes_between_members_as_percent_of_their_mean_size": 25.0}, "CCSD(T) against ωB97M-V": {"on_each_member's_sign": {"agree": 2, "disagree": 0}, "on_each_pair's_order": {"agree": 1, "disagree": 0}, "mean_difference": -0.1, "mean_absolute_difference_as_percent_of_the_mean_size": 6.7, "mean_absolute_difference_in_changes_between_members_as_percent_of_their_mean_size": 21.4}}}]}